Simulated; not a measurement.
{"material": "amorphous SiO₂/largely crystalline HfO₂ with an oxide layer of 50% Nb and 50% Zr", "family": "dipole layers between amorphous silica and largely crystalline hafnia", "design": {"dopant": "Nb", "codopant": "Zr", "share": 50}, "added_cations_1e14_per_cm2": {"Nb": 3.63, "Zr": 3.63}, "method": "Learned potentials made this structure. NEP89 quenched the two films, and PET-MAD relaxed them, and then, with every mass set to 25 u, melted the middle of the stack at 5000 K, held it at 3200 K for 4.5 ps, cooled it to 1400 K in 9 ps and then to 100 K, and relaxed it. r²SCAN at 500 eV (PAW, Γ point, dipole correction) then relaxed it for up to 12 steps, towards 0.12 eV/Å. Atoms tagged 0 stayed where the potentials put them, and those tagged 2 moved as one body. The undoped stacks' and crystalline oxides' values were calculated beforehand in the DFT code, with the same PAW files. A threshold shift is the vacuum step of a blank, which is the same stack with a layer of HfO₂, less this stack's.", "check_against_measurements": "This method missed its check: for six elements, differences between mean shifts were 0.32 V off, where 0.25 was allowed and predicting no change gives 0.44. That supports a large change's direction, and not its size. The other quantities are unchecked. No measured shift was compared for Nb. No measured shift was compared for Zr.", "limits": "There is no silicon channel, gate metal or fixed charge, and the layer was put at the interface by hand. The potentials have no explicit long-range electrostatics. PET-MAD's energies favour large dipoles more than r²SCAN's do, so it probably exaggerates differences between layers. The slab's free faces can set its gap. The melt's height is fixed by an assumed volume for each oxide, which the added thickness mostly repeats.", "note": "This is one small glass. Its step scatters from glass to glass by 0.6 to 1.2 V, depending on the layer, so only the mean of many is a prediction. A state's shares are as the DFT code divides it among the atoms, and another division would give other shares.", "zero_of_the_shifts": "The blank only adds HfO₂ to HfO₂, which should shift nothing, yet its vacuum step lies 0.26 ± 0.05 V from that of the stack with no layer, for an unknown cause. So the zero of these shifts is unsure by about that much, and those from the blank were mostly more negative than the measured ones. This layer's mean shift is negative from the blank and positive from the stack with no layer, so the calculation doesn't show which way it moves a threshold.", "threshold_shift_of_all_cells_V": {"mean": -0.132, "standard_error": 0.067, "cells": 126, "mean_from_the_stack_with_no_layer": 0.133}, "r2SCAN": {"vacuum_step_hafnia_less_silica_eV": -1.713, "slab_gap_eV": 3.584, "highest_filled_state_shares": {"O": 0.96, "Si": 0.03, "Hf": 0.0, "Nb": 0.01, "Zr": 0.0}, "lowest_empty_state_shares": {"O": 0.33, "Si": 0.0, "Hf": 0.07, "Nb": 0.6, "Zr": 0.01}, "threshold_shift_V": 0.423, "largest_force_left_eV_per_angstrom": 0.113, "dopants": {"Nb": {"effective_coordination_number": 4.87, "oxygen_bond_angstrom": 1.919, "share_of_its_oxygens_on_Si": 0.2, "share_of_its_oxygens_on_Hf": 0.55}, "Zr": {"effective_coordination_number": 4.55, "oxygen_bond_angstrom": 2.031, "share_of_its_oxygens_on_Si": 0.11, "share_of_its_oxygens_on_Hf": 0.56}}, "Si_O_Si_bridges": 45, "oxygens_on_one_Si": 6, "O_O_bonds": 0}, "structure_from_the_learned_potentials": {"cell_angstrom": [10.5, 10.5, 29.0], "elements": "O O O Si O Si Si Si Si O O O Si O O Si O O Si O Si O O Si O Si O Si O Si O O O O O Si O O Si O Si O O O O O O Si O O O O O O O Si O Si Si Si Si O Si O O O O O Si O O O O Hf O Hf Hf O O O O O O O O O Hf Hf O O O Hf O Hf O O O O Hf O Hf O O O Hf O Hf Hf O O O O Hf Hf Hf O Hf Hf O Hf O O O Hf Hf Hf O O O Hf O Hf O O O O O O O O Hf O O O O O O Nb O O O O O Nb O Zr Zr Zr O O O O O Nb O O Zr Nb O O", "tags": "10100111100101111100001100001000111111010101001000010001111010110101010022122122122221112121112222212211211121221221111211112212122111212111122211111111111111111111111111", "positions_angstrom": [[1.428, 6.508, 12.877], [8.64, 5.703, 7.299], [2.185, 9.801, 8.882], [5.654, 4.928, 6.489], [6.681, 10.021, 8.598], [6.028, 1.024, 8.878], [3.416, 3.876, 11.266], [1.973, 7.753, 12.018], [1.398, 4.656, 8.988], [6.353, 4.644, 7.935], [8.553, 8.902, 7.18], [0.157, 3.787, 9.56], [1.719, 0.686, 8.28], [8.099, 9.545, 11.521], [7.669, 6.598, 11.756], [9.271, 0.053, 10.896], [4.686, 0.761, 9.729], [10.428, 10.477, 11.969], [2.967, 1.622, 5.71], [2.766, 3.223, 5.4], [8.082, 9.222, 8.678], [2.188, 3.916, 7.768], [7.686, 7.891, 9.536], [0.212, 2.408, 10.45], [8.873, 7.211, 5.152], [7.969, 4.474, 8.145], [9.904, 9.843, 5.139], [2.728, 4.519, 6.353], [6.808, 1.27, 20.325], [0.227, 0.651, 5.68], [0.451, 7.987, 6.521], [4.494, 1.259, 5.217], [9.791, 5.232, 11.944], [9.348, 9.922, 9.394], [8.266, 4.849, 9.684], [2.695, 8.33, 9.162], [1.257, 1.533, 9.564], [5.958, 8.302, 11.702], [8.563, 2.838, 5.758], [4.993, 4.052, 10.856], [8.208, 5.837, 5.728], [6.758, 2.248, 9.724], [2.876, 1.287, 7.305], [5.666, 1.795, 11.997], [8.455, 3.114, 7.371], [5.592, 3.574, 5.623], [0.674, 2.693, 11.967], [9.53, 8.482, 5.967], [0.432, 0.506, 7.296], [6.58, 5.996, 5.681], [1.726, 0.815, 5.018], [1.735, 7.763, 10.394], [4.114, 5.325, 6.614], [0.811, 6.047, 8.307], [7.326, 1.817, 5.342], [7.428, 8.109, 11.112], [4.045, 10.148, 11.917], [4.354, 1.094, 11.289], [4.45, 8.659, 11.392], [1.43, 6.865, 7.055], [6.258, 3.028, 11.093], [1.761, 5.754, 5.904], [8.332, 5.117, 11.274], [2.505, 4.709, 10.199], [8.563, 4.352, 5.072], [3.588, 7.573, 12.219], [5.712, 1.647, 7.456], [4.181, 8.404, 9.809], [5.797, 2.002, 5.885], [6.71, 8.622, 14.366], [2.737, 7.598, 7.686], [9.898, 2.016, 5.376], [8.145, 2.987, 22.168], [9.619, 9.986, 23.553], [6.654, 2.825, 18.278], [9.621, 2.986, 23.553], [1.782, 8.236, 22.45], [6.874, 8.268, 20.374], [0.415, 4.734, 23.92], [2.895, 6.486, 22.165], [7.054, 6.361, 16.035], [5.616, 6.488, 21.971], [8.474, 1.238, 23.981], [3.222, 4.736, 23.979], [8.143, 6.49, 22.169], [5.789, 0.837, 15.088], [2.678, 1.351, 18.585], [9.88, 2.728, 16.775], [0.414, 8.237, 23.923], [7.408, 6.244, 18.505], [5.614, 9.987, 21.972], [3.025, 4.73, 17.819], [3.101, 4.435, 15.888], [0.682, 6.446, 19.763], [0.368, 2.986, 21.965], [5.663, 1.236, 23.928], [2.897, 2.987, 22.164], [8.474, 8.239, 23.982], [4.368, 2.985, 23.555], [3.252, 2.015, 14.122], [7.032, 1.238, 22.457], [3.221, 1.237, 23.978], [6.338, 4.647, 20.39], [1.288, 1.253, 20.205], [7.033, 4.738, 22.455], [9.808, 5.028, 19.566], [5.862, 6.572, 19.74], [0.41, 9.839, 19.734], [0.366, 9.985, 21.966], [0.863, 4.716, 14.464], [0.366, 6.487, 21.966], [8.475, 4.739, 23.98], [8.668, 7.144, 17.195], [7.03, 8.238, 22.458], [1.784, 4.735, 22.45], [9.018, 10.302, 19.333], [0.252, 3.331, 19.861], [1.503, 2.919, 13.716], [3.649, 3.2, 19.051], [4.366, 9.986, 23.556], [10.243, 7.868, 18.469], [4.946, 5.983, 14.035], [1.755, 4.743, 20.313], [6.745, 4.628, 17.151], [1.783, 1.237, 22.449], [9.619, 6.487, 23.553], [9.37, 2.346, 18.812], [5.663, 4.736, 23.925], [6.398, 10.358, 18.126], [4.366, 6.485, 23.555], [5.618, 2.986, 21.971], [5.466, 9.71, 19.822], [2.595, 7.315, 15.575], [3.208, 2.235, 11.282], [3.221, 8.236, 23.977], [1.448, 8.258, 20.401], [0.414, 1.238, 23.921], [4.196, 0.836, 19.752], [1.896, 6.354, 18.113], [1.619, 10.069, 18.144], [5.464, 2.883, 19.881], [2.894, 9.987, 22.166], [8.143, 9.988, 22.169], [5.662, 8.236, 23.93], [8.201, 8.912, 16.74], [8.414, 1.275, 16.707], [7.399, 3.9, 11.846], [10.101, 5.952, 13.767], [10.254, 6.86, 15.908], [1.607, 9.04, 12.877], [8.878, 0.073, 14.16], [8.399, 5.439, 14.101], [3.67, 1.5, 16.873], [4.583, 2.156, 15.414], [2.988, 4.313, 12.768], [3.024, 5.817, 14.33], [1.226, 8.072, 16.721], [6.723, 6.712, 14.093], [9.249, 1.664, 10.535], [0.366, 2.187, 15.154], [4.922, 5.37, 18.147], [9.631, 7.863, 13.484], [5.705, 3.639, 15.752], [10.414, 9.536, 13.72], [0.684, 9.522, 15.428], [8.71, 4.272, 16.738], [7.426, 10.153, 15.39], [7.828, 1.016, 18.559], [1.243, 3.085, 18.0], [4.524, 8.072, 19.38]]}, "structure_after_r2SCAN": {"cell_angstrom": [10.5, 10.5, 29.0], "elements": "O O O Si O Si Si Si Si O O O Si O O Si O O Si O Si O O Si O Si O Si O Si O O O O O Si O O Si O Si O O O O O O Si O O O O O O O Si O Si Si Si Si O Si O O O O O Si O O O O Hf O Hf Hf O O O O O O O O O Hf Hf O O O Hf O Hf O O O O Hf O Hf O O O Hf O Hf Hf O O O O Hf Hf Hf O Hf Hf O Hf O O O Hf Hf Hf O O O Hf O Hf O O O O O O O O Hf O O O O O O Nb O O O O O Nb O Zr Zr Zr O O O O O Nb O O Zr Nb O O", "tags": "10100111100101111100001100001000111111010101001000010001111010110101010022122122122221112121112222212211211121221221111211112212122111212111122211111111111111111111111111", "positions_angstrom": [[1.586, 6.295, 12.852], [8.64, 5.703, 7.299], [2.162, 9.791, 8.902], [5.654, 4.928, 6.489], [6.681, 10.021, 8.598], [6.033, 1.01, 8.867], [3.398, 3.764, 11.198], [2.101, 7.579, 12.016], [1.375, 4.642, 8.978], [6.353, 4.644, 7.935], [8.553, 8.902, 7.18], [0.122, 3.758, 9.507], [1.719, 0.686, 8.28], [8.28, 9.406, 11.582], [7.647, 6.517, 11.749], [9.375, -0.024, 10.934], [4.698, 0.716, 9.704], [10.544, 10.418, 12.015], [2.967, 1.622, 5.71], [2.766, 3.223, 5.4], [8.082, 9.222, 8.678], [2.188, 3.916, 7.768], [7.737, 7.872, 9.534], [0.18, 2.39, 10.411], [8.873, 7.211, 5.152], [7.969, 4.474, 8.145], [9.904, 9.843, 5.139], [2.728, 4.519, 6.353], [6.816, 0.655, 20.198], [0.227, 0.651, 5.68], [0.451, 7.987, 6.521], [4.494, 1.259, 5.217], [9.837, 5.178, 11.817], [9.36, 9.912, 9.399], [8.251, 4.805, 9.679], [2.706, 8.321, 9.157], [1.236, 1.522, 9.55], [6.031, 8.418, 11.596], [8.563, 2.838, 5.758], [4.972, 3.978, 10.799], [8.208, 5.837, 5.728], [6.781, 2.206, 9.73], [2.876, 1.287, 7.305], [5.635, 1.745, 11.984], [8.455, 3.114, 7.371], [5.592, 3.574, 5.623], [0.674, 2.686, 11.91], [9.53, 8.482, 5.967], [0.432, 0.506, 7.296], [6.58, 5.996, 5.681], [1.726, 0.815, 5.018], [1.806, 7.68, 10.4], [4.114, 5.325, 6.614], [0.811, 6.047, 8.307], [7.326, 1.817, 5.342], [7.495, 8.054, 11.119], [4.012, 10.076, 11.875], [4.34, 1.019, 11.258], [4.499, 8.619, 11.326], [1.43, 6.865, 7.055], [6.241, 2.975, 11.079], [1.761, 5.754, 5.904], [8.342, 5.058, 11.253], [2.469, 4.657, 10.206], [8.563, 4.352, 5.072], [3.724, 7.467, 12.151], [5.712, 1.647, 7.456], [4.21, 8.387, 9.748], [5.797, 2.002, 5.885], [6.761, 8.116, 14.265], [2.737, 7.598, 7.686], [9.898, 2.016, 5.376], [8.12, 2.36, 22.043], [9.594, 9.359, 23.428], [6.655, 2.233, 18.149], [9.596, 2.359, 23.428], [1.757, 7.609, 22.325], [6.886, 7.657, 20.248], [0.39, 4.107, 23.796], [2.87, 5.859, 22.04], [7.085, 5.791, 15.943], [5.591, 5.861, 21.846], [8.449, 0.61, 23.856], [3.198, 4.109, 23.854], [8.118, 5.862, 22.044], [5.744, 0.294, 14.997], [2.702, 0.768, 18.451], [9.894, 2.157, 16.643], [0.389, 7.61, 23.798], [7.441, 5.655, 18.396], [5.59, 9.359, 21.847], [3.025, 4.128, 17.716], [3.126, 3.926, 15.773], [0.692, 5.84, 19.63], [0.343, 2.358, 21.84], [5.638, 0.609, 23.803], [2.872, 2.359, 22.04], [8.449, 7.611, 23.857], [4.344, 2.358, 23.43], [3.302, 1.628, 13.934], [7.007, 0.61, 22.332], [3.196, 0.61, 23.853], [6.347, 4.027, 20.262], [1.307, 0.643, 20.081], [7.008, 4.11, 22.33], [9.819, 4.427, 19.45], [5.885, 5.956, 19.606], [0.432, 9.224, 19.637], [0.341, 9.358, 21.841], [0.956, 4.412, 14.35], [0.341, 5.86, 21.841], [8.45, 4.112, 23.856], [8.712, 6.58, 17.076], [7.005, 7.611, 22.333], [1.759, 4.108, 22.325], [9.054, 9.723, 19.235], [0.259, 2.731, 19.745], [1.567, 2.62, 13.618], [3.643, 2.601, 18.974], [4.341, 9.359, 23.431], [10.261, 7.312, 18.384], [4.97, 5.554, 13.916], [1.761, 4.133, 20.186], [6.778, 4.052, 17.04], [1.758, 0.61, 22.324], [9.594, 5.86, 23.428], [9.368, 1.776, 18.704], [5.638, 4.108, 23.8], [6.446, 9.769, 17.965], [4.341, 5.858, 23.43], [5.593, 2.358, 21.846], [5.506, 9.094, 19.661], [2.719, 6.974, 15.576], [3.176, 2.133, 11.179], [3.196, 7.609, 23.852], [1.477, 7.638, 20.282], [0.389, 0.61, 23.796], [4.23, 0.216, 19.572], [1.889, 5.736, 17.985], [1.662, 9.464, 18.046], [5.469, 2.27, 19.748], [2.869, 9.36, 22.041], [8.118, 9.36, 22.044], [5.637, 7.609, 23.805], [8.234, 8.335, 16.641], [8.441, 0.711, 16.613], [7.366, 3.871, 11.84], [10.226, 5.717, 13.695], [10.318, 6.439, 15.786], [1.679, 8.835, 12.895], [8.833, -0.331, 14.163], [8.545, 5.11, 14.0], [3.618, 1.062, 16.718], [4.591, 1.67, 15.261], [3.03, 4.064, 12.74], [3.08, 5.455, 14.332], [1.281, 7.66, 16.659], [6.77, 6.218, 14.014], [9.261, 1.592, 10.6], [0.406, 1.774, 14.984], [4.933, 4.761, 18.034], [9.78, 7.625, 13.413], [5.756, 3.12, 15.599], [10.475, 9.323, 13.704], [0.684, 9.134, 15.438], [8.758, 3.711, 16.629], [7.397, 9.632, 15.356], [7.864, 0.439, 18.463], [1.246, 2.486, 17.875], [4.568, 7.472, 19.204]]}, "run_times": ["melt and quench of 2 cells with the learned potential PET-MAD, 64 runs (170 atoms): 2,002 to 7,638 s each on 4 vCPUs (AMD EPYC, Intel Xeon).", "r²SCAN relaxation, 128 runs (170 atoms): 120 to 1,322 s each on 16 vCPUs (AMD EPYC, Intel Xeon).", "HSE06 single point, 4 runs (170 atoms): 693 to 792 s each on 16 vCPUs (AMD EPYC)."]}